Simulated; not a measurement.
{"material": "amorphous Si₆₁Al₃₉ oxynitride with 54% N", "family": "silicate glasses and oxynitrides", "design": {"base": "Si", "second": "Al", "second_percent": 39, "third": null, "third_percent": 0, "fourth": null, "fourth_percent": 0, "nitrogen": 54}, "nominal_atomic_percent": {"Al": 16.11, "N": 31.7, "O": 27.0, "Si": 25.19}, "method": "One cell of this glass, which learned potentials quenched from the melt and DFT then relaxed. One cell's values scatter about the glass's. Springs kept the hot anions from pairing. So fast a quench leaves more disorder than a real glass has, and the composition may really crystallise or unmix. VASP then calculated the cells in r²SCAN+rVV10 at one k-point, without spin. A cell counts as relaxed if no force is over 0.15 eV/Å. A learned potential proposes how the ions follow a strain or a field, and directions in which it slides are pinned. That can leave one cell's modulus a fifth too high. The moduli are Voigt's averages, an upper bound. Neighbours are counted within 1.32 times the cation's usual distance to its three nearest anions, and their means are over the cations. The mean bond length averages each kind of bond's median. The formation energy is from the elements' crystals and molecules, whose runs had their own cutoff and k-meshes, with no correction. The electrons' responses are plain r²SCAN's. The spectrum is of independent electrons on a finer mesh, with the empty bands raised by HSE06's shift. Tauc's line is fitted where α is 30,000 to 200,000 per cm, and no gap is given where it ends well below the cells' lowest transitions. The index is at 633 nm, from ε∞ in a finite field, with that spectrum's dispersion.", "check_against_measurements": {"summary": "Against measurements on dense films and bulk glasses of oxides and oxynitrides, this method's mean error, and its root-mean-square error in a change, were: density 1% low and 5% (45 cases); Young's modulus 18% low and 21% (29 cases); index 1% high and 3% (34 cases); dielectric constant κ 3% low and 37% (76 cases); Tauc gap 13% low and 23% (31 cases, and 1 with no value). Over amorphous materials of all sorts, they were 1% high and 2% for 50 bond lengths, and 1% high and 13% for 53 coordination numbers. No formation energy or thermal conductivity was compared.", "properties": {"density": {"bar": "met", "least_change_taken_as_resolved": "12%"}, "Young's modulus": {"bar": "missed, with an error in a change of 21% (23% among films), against a bar of 11% and 64% for predicting no change", "least_change_taken_as_resolved": "26%"}, "refractive index": {"bar": "missed, with an error in a change of 4.1% among films, against a bar of 3.5% and 19% for predicting no change", "least_change_taken_as_resolved": "7%"}, "dielectric constant κ": {"bar": "missed, with an error in a change of 37% (45% among films), against a bar of 15% and 90% for predicting no change", "least_change_taken_as_resolved": "45%"}, "Tauc gap": {"bar": "missed, with an error in a change of 23%, against a bar of 9% and 39% for predicting no change", "least_change_taken_as_resolved": "26%"}, "mean bond length": {"bar": "missed, with an error in a change of 2.7% among films, against a bar of 2% and 22% for predicting no change", "least_change_taken_as_resolved": "4%"}, "mean coordination number": {"bar": "missed, with an error in a change of 13% (15% among films), against a bar of 10% and 69% for predicting no change", "least_change_taken_as_resolved": "17%"}}}, "atoms_in_the_cell": {"Al": 16, "N": 32, "O": 28, "Si": 26}, "density_g_per_cm3": 2.939, "youngs_modulus_gpa": 187.599, "mean_coordination": 4.143, "mean_bond_length_angstrom": 1.767, "formation_energy_ev_per_atom": -1.957, "static_dielectric_constant": 8.243, "refractive_index": 1.837, "tauc_gap_ev": 5.037, "bulk_modulus_gpa": 130.896, "shear_modulus_gpa": 74.377, "electronic_dielectric_constant": 3.3, "hse06_gap_between_levels_at_gamma_ev": 4.6, "failures": [], "structure_from_the_learned_potential": {"cubic_cell_side_angstrom": 10.53, "positions_angstrom": {"Al": [[1.706, 2.089, 3.441], [4.075, 2.143, 1.331], [0.983, 2.819, 7.377], [9.265, 3.431, 0.297], [4.044, 2.337, 7.376], [2.529, 7.936, 7.09], [8.055, 5.287, 2.869], [6.512, 2.19, 6.258], [8.458, 7.615, 7.39], [10.482, 8.895, 8.79], [1.806, 5.763, 8.753], [4.721, 6.338, 4.258], [6.297, 7.202, 1.253], [7.238, 2.472, 2.796], [7.457, 4.655, 5.42], [4.802, 3.25, 3.969]], "N": [[7.761, 0.764, 5.889], [5.294, 7.387, 5.701], [3.985, 4.164, 7.504], [1.474, 9.514, 7.812], [4.692, 2.072, 5.521], [5.662, 1.801, 8.175], [8.983, 0.45, 0.797], [0.312, 2.346, 0.058], [3.994, 8.108, 8.122], [1.933, 8.486, 5.468], [8.602, 7.684, 9.239], [3.591, 4.886, 4.608], [9.5, 9.354, 2.852], [1.78, 9.32, 2.901], [2.242, 1.803, 8.371], [5.674, 4.223, 9.933], [7.253, 0.544, 3.039], [3.255, 2.93, 2.889], [4.808, 6.043, 1.558], [3.76, 7.574, 3.353], [0.902, 3.781, 3.522], [0.625, 7.066, 9.068], [7.596, 8.477, 1.531], [10.438, 10.408, 5.144], [0.508, 1.073, 2.559], [5.664, 3.25, 2.063], [8.733, 3.53, 2.207], [6.585, 5.886, 4.043], [5.716, 7.806, 10.159], [3.081, 8.135, 0.649], [6.92, 10.232, 9.561], [8.014, 2.39, 9.738]], "O": [[2.256, 5.672, 2.132], [3.073, 3.018, 0.138], [3.462, 0.431, 1.465], [9.086, 6.647, 3.09], [5.462, 1.619, 0.066], [6.674, 3.136, 4.409], [3.895, 10.409, 9.328], [4.062, 9.958, 4.452], [2.188, 1.21, 4.875], [9.92, 8.478, 6.937], [9.497, 5.085, 10.259], [1.275, 4.059, 8.826], [3.547, 5.981, 9.503], [6.78, 8.392, 7.703], [10.083, 1.99, 6.954], [8.945, 4.637, 4.491], [7.106, 3.733, 6.823], [2.325, 6.125, 7.01], [1.741, 3.721, 6.148], [7.353, 8.776, 4.685], [9.527, 10.421, 8.862], [1.164, 10.193, 0.329], [9.423, 2.172, 4.41], [5.773, 6.081, 8.014], [7.167, 5.574, 1.29], [3.629, 0.306, 6.89], [7.944, 6.55, 6.116], [10.121, 7.47, 0.886]], "Si": [[9.819, 6.641, 10.043], [0.339, 10.155, 3.416], [3.36, 6.867, 1.872], [2.449, 9.704, 1.309], [2.893, 8.805, 4.078], [2.964, 4.75, 6.249], [3.656, 0.742, 5.289], [5.38, 7.512, 7.347], [4.061, 7.684, 9.804], [6.372, 2.721, 9.524], [9.798, 3.54, 3.618], [7.072, 8.525, 9.452], [5.407, 0.514, 9.358], [7.429, 10.365, 4.547], [4.781, 5.028, 8.719], [5.723, 4.677, 1.112], [0.137, 0.89, 0.929], [0.637, 9.32, 6.2], [9.454, 1.22, 5.703], [6.875, 7.244, 5.051], [9.16, 7.871, 2.115], [2.409, 4.435, 3.199], [8.396, 0.67, 9.732], [2.67, 0.147, 8.213], [1.763, 2.765, 9.821], [8.177, 10.059, 1.969]]}}, "structure_relaxed_by_dft": {"cubic_cell_side_angstrom": 10.516, "positions_angstrom": {"Al": [[1.703, 2.089, 3.442], [4.075, 2.134, 1.329], [0.968, 2.816, 7.377], [9.251, 3.445, 0.295], [4.035, 2.304, 7.359], [2.484, 7.904, 7.108], [8.039, 5.278, 2.866], [6.508, 2.194, 6.235], [8.439, 7.615, 7.375], [10.443, 8.893, 8.759], [1.81, 5.741, 8.742], [4.715, 6.33, 4.258], [6.287, 7.182, 1.24], [7.235, 2.461, 2.794], [7.454, 4.655, 5.421], [4.802, 3.244, 3.953]], "N": [[7.739, 0.757, 5.877], [5.284, 7.388, 5.691], [3.987, 4.133, 7.49], [1.46, 9.514, 7.796], [4.699, 2.064, 5.495], [5.662, 1.793, 8.158], [8.979, 0.447, 0.799], [0.303, 2.359, 0.067], [3.966, 8.108, 8.113], [1.925, 8.465, 5.474], [8.606, 7.69, 9.218], [3.598, 4.866, 4.601], [9.488, 9.333, 2.854], [1.783, 9.311, 2.903], [2.22, 1.796, 8.378], [5.661, 4.221, 9.912], [7.224, 0.536, 3.028], [3.252, 2.923, 2.881], [4.8, 6.032, 1.544], [3.75, 7.552, 3.351], [0.9, 3.776, 3.522], [0.643, 7.071, 9.021], [7.596, 8.448, 1.518], [10.418, 10.402, 5.138], [0.505, 1.079, 2.56], [5.658, 3.24, 2.064], [8.721, 3.526, 2.201], [6.578, 5.879, 4.04], [5.705, 7.793, 10.142], [3.076, 8.127, 0.654], [6.907, 10.222, 9.568], [8.002, 2.399, 9.745]], "O": [[2.247, 5.653, 2.121], [3.072, 3.016, 0.139], [3.493, 0.418, 1.473], [9.112, 6.606, 3.039], [5.445, 1.63, 0.064], [6.673, 3.139, 4.406], [3.888, 10.395, 9.32], [4.061, 9.926, 4.466], [2.185, 1.197, 4.862], [9.891, 8.484, 6.926], [9.504, 5.097, 10.244], [1.274, 4.053, 8.811], [3.532, 5.965, 9.489], [6.767, 8.388, 7.696], [10.05, 1.999, 6.954], [8.935, 4.632, 4.487], [7.107, 3.727, 6.825], [2.325, 6.095, 6.996], [1.75, 3.687, 6.141], [7.354, 8.754, 4.684], [9.511, 10.42, 8.845], [1.184, 10.208, 0.332], [9.402, 2.169, 4.406], [5.745, 6.083, 7.99], [7.156, 5.558, 1.288], [3.62, 0.346, 6.894], [7.934, 6.532, 6.117], [10.14, 7.492, 0.863]], "Si": [[9.829, 6.652, 10.012], [0.34, 10.144, 3.413], [3.353, 6.851, 1.869], [2.458, 9.693, 1.318], [2.885, 8.777, 4.084], [2.968, 4.723, 6.239], [3.656, 0.74, 5.278], [5.355, 7.524, 7.334], [4.053, 7.68, 9.79], [6.368, 2.727, 9.499], [9.786, 3.533, 3.611], [7.066, 8.517, 9.453], [5.402, 0.514, 9.351], [7.401, 10.344, 4.537], [4.769, 5.017, 8.697], [5.709, 4.661, 1.109], [0.138, 0.901, 0.933], [0.632, 9.312, 6.188], [9.43, 1.216, 5.702], [6.862, 7.231, 5.051], [9.168, 7.856, 2.098], [2.407, 4.425, 3.197], [8.384, 0.68, 9.725], [2.654, 0.144, 8.214], [1.756, 2.76, 9.818], [8.167, 10.038, 1.965]]}}, "run_times": ["melt and quench on the learned potential PET-MAD-S 1.6 (with VASP's single points, to correct its pressure), 6 runs (99 to 104 atoms): 3,197 to 7,236 s each on 4 vCPUs (AMD EPYC, Intel Xeon).", "r²SCAN+rVV10 relaxation in VASP, 6 runs (99 to 104 atoms): 175 to 332 s each on 16 vCPUs (AMD EPYC, Intel Xeon).", "r²SCAN response to a field in VASP, 4 runs (99 to 104 atoms): 407 to 965 s each on 16 vCPUs (AMD EPYC, Intel Xeon).", "r²SCAN+rVV10 force constants in VASP, 4 runs (99 to 104 atoms): 451 to 837 s each on 16 vCPUs (AMD EPYC).", "r²SCAN+rVV10 elastic constants in VASP, 6 runs (99 to 104 atoms): 458 to 813 s each on 16 vCPUs (AMD EPYC, Intel Xeon).", "HSE06 levels in VASP, 4 runs (99 to 104 atoms): 74 to 131 s each on 16 vCPUs (AMD EPYC, Intel Xeon).", "r²SCAN optical spectrum in VASP, 4 runs (99 to 104 atoms): 268 to 602 s each on 16 vCPUs (AMD EPYC, Intel Xeon)."]}